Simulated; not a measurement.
{"formula": "Sr7H12Br2", "space_group": "P-6", "property": "shifts of the vibrations at Γ with pressure", "method": {"name": "harmonic modes at Γ, from force constants by perturbation theory in r²SCAN, in cells with 2% less and more volume, with the shape and atoms relaxed", "program": "The DFT code, with our own scripts for the modes and their slopes", "known_error": "In our tests on 14 insulators without moments, half of 62 measured slopes, all under 10 cm⁻¹ per GPa, were met within 0.4, and nine in ten within 1.1."}, "notes": ["A Grüneisen parameter is −d ln ν/d ln V, and a slope is that times the frequency over the bulk modulus, both at zero pressure and 0 K.", "In our tests, two codes' Grüneisen parameters differed by up to 0.15 for lines above 170 cm⁻¹, and mostly by up to 0.4 for those from 90 to 150, and none under 90 was compared. For a line near 90 cm⁻¹ that pressure softens fast, they were −5.9 and −4.4.", "Polar modes are taken at their transverse frequencies.", "The remaining notes are on the crystal's structure and ground state.", "The gap in r²SCAN is typically 20 to 30% too narrow, by our tests."], "structure": {"cell": {"a": 10.047, "c": 4.003}, "sites": [["Sr", "1a", 0, 0, 0], ["Sr", "3j", 0.4079, 0.1001, 0], ["Sr", "3k", 0.1098, 0.7169, 0.5], ["H", "3j", 0.121, 0.2746, 0], ["H", "3j", 0.4236, 0.3622, 0], ["H", "3k", 0.0501, 0.4396, 0.5], ["H", "3k", 0.2135, 0.1088, 0.5], ["Br", "1c", "1/3", "2/3", 0], ["Br", "1f", "2/3", "1/3", 0.5]], "relaxed_in": "r²SCAN", "starting_structure": "a calculated one from the Materials Project"}, "values": {"highest_mode_slope_cm-1_per_GPa": 24.1, "highest_mode_gruneisen_parameter": 0.88, "least_gruneisen_parameter_of_modes_from_50_cm-1": 0.69, "modes": [{"frequency_cm-1": 68, "symmetry": "A″", "allowed_in": "infrared", "gruneisen_parameter": 1.7, "slope_cm-1_per_GPa": 2.9, "kinetic_energy_and_motion": "Sr 91%"}, {"frequency_cm-1": 83, "symmetry": "E′", "allowed_in": "Raman and infrared", "gruneisen_parameter": 1.0, "slope_cm-1_per_GPa": 2.1, "kinetic_energy_and_motion": "Sr 55%, Br 45%"}, {"frequency_cm-1": 83, "symmetry": "A′", "allowed_in": "Raman", "gruneisen_parameter": 0.7, "slope_cm-1_per_GPa": 1.6, "kinetic_energy_and_motion": "Sr 99%"}, {"frequency_cm-1": 88, "symmetry": "E″", "allowed_in": "Raman", "gruneisen_parameter": 1.7, "slope_cm-1_per_GPa": 3.9, "kinetic_energy_and_motion": "Sr 99%"}, {"frequency_cm-1": 92, "symmetry": "A″", "allowed_in": "infrared", "gruneisen_parameter": 1.6, "slope_cm-1_per_GPa": 3.8, "kinetic_energy_and_motion": "Br 68%, Sr 32%"}, {"frequency_cm-1": 92, "symmetry": "E′", "allowed_in": "Raman and infrared", "gruneisen_parameter": 1.2, "slope_cm-1_per_GPa": 2.8, "kinetic_energy_and_motion": "Sr 58%, Br 42%"}, {"frequency_cm-1": 99, "symmetry": "A′", "allowed_in": "Raman", "gruneisen_parameter": 1.1, "slope_cm-1_per_GPa": 2.7, "kinetic_energy_and_motion": "Sr 100%"}, {"frequency_cm-1": 103, "symmetry": "E″", "allowed_in": "Raman", "gruneisen_parameter": 1.3, "slope_cm-1_per_GPa": 3.4, "kinetic_energy_and_motion": "Sr 99%"}, {"frequency_cm-1": 110, "symmetry": "E′", "allowed_in": "Raman and infrared", "gruneisen_parameter": 1.8, "slope_cm-1_per_GPa": 5.0, "kinetic_energy_and_motion": "Br 59%, Sr 41%"}, {"frequency_cm-1": 117, "symmetry": "A″", "allowed_in": "infrared", "gruneisen_parameter": 2.1, "slope_cm-1_per_GPa": 6.2, "kinetic_energy_and_motion": "Br 58%, Sr 42%"}, {"frequency_cm-1": 123, "symmetry": "E′", "allowed_in": "Raman and infrared", "gruneisen_parameter": 1.7, "slope_cm-1_per_GPa": 5.3, "kinetic_energy_and_motion": "Sr 84%, Br 16%"}, {"frequency_cm-1": 127, "symmetry": "A″", "allowed_in": "infrared", "gruneisen_parameter": 1.9, "slope_cm-1_per_GPa": 6.1, "kinetic_energy_and_motion": "Sr 54%, Br 46%"}, {"frequency_cm-1": 144, "symmetry": "A′", "allowed_in": "Raman", "gruneisen_parameter": 1.4, "slope_cm-1_per_GPa": 5.2, "kinetic_energy_and_motion": "Sr 99%"}, {"frequency_cm-1": 147, "symmetry": "E′", "allowed_in": "Raman and infrared", "gruneisen_parameter": 1.2, "slope_cm-1_per_GPa": 4.7, "kinetic_energy_and_motion": "Sr 89%"}, {"frequency_cm-1": 155, "symmetry": "A′", "allowed_in": "Raman", "gruneisen_parameter": 1.4, "slope_cm-1_per_GPa": 5.4, "kinetic_energy_and_motion": "Sr 99%"}, {"frequency_cm-1": 157, "symmetry": "E′", "allowed_in": "Raman and infrared", "gruneisen_parameter": 1.2, "slope_cm-1_per_GPa": 4.7, "kinetic_energy_and_motion": "Sr 93%"}, {"frequency_cm-1": 535, "symmetry": "E′", "allowed_in": "Raman and infrared", "gruneisen_parameter": 2.04, "slope_cm-1_per_GPa": 28.0, "kinetic_energy_and_motion": "H 99%; stretches Sr–H"}, {"frequency_cm-1": 552, "symmetry": "A″", "allowed_in": "infrared", "gruneisen_parameter": 2.16, "slope_cm-1_per_GPa": 30.6, "kinetic_energy_and_motion": "H 99%; stretches Sr–H"}, {"frequency_cm-1": 577, "symmetry": "E″", "allowed_in": "Raman", "gruneisen_parameter": 1.92, "slope_cm-1_per_GPa": 28.5, "kinetic_energy_and_motion": "H 100%; stretches Sr–H"}, {"frequency_cm-1": 660, "symmetry": "A′", "allowed_in": "Raman", "gruneisen_parameter": 1.22, "slope_cm-1_per_GPa": 20.7, "kinetic_energy_and_motion": "H 99%; stretches Sr–H"}, {"frequency_cm-1": 673, "symmetry": "A′", "allowed_in": "Raman", "gruneisen_parameter": 1.51, "slope_cm-1_per_GPa": 26.0, "kinetic_energy_and_motion": "H 99%; stretches Sr–H"}, {"frequency_cm-1": 696, "symmetry": "E′", "allowed_in": "Raman and infrared", "gruneisen_parameter": 1.19, "slope_cm-1_per_GPa": 21.3, "kinetic_energy_and_motion": "H 99%; stretches Sr–H"}, {"frequency_cm-1": 742, "symmetry": "A′", "allowed_in": "Raman", "gruneisen_parameter": 1.09, "slope_cm-1_per_GPa": 20.8, "kinetic_energy_and_motion": "H 100%; stretches Sr–H"}, {"frequency_cm-1": 755, "symmetry": "E″", "allowed_in": "Raman", "gruneisen_parameter": 1.14, "slope_cm-1_per_GPa": 22.0, "kinetic_energy_and_motion": "H 100%; stretches Sr–H"}, {"frequency_cm-1": 761, "symmetry": "A″", "allowed_in": "infrared", "gruneisen_parameter": 1.09, "slope_cm-1_per_GPa": 21.4, "kinetic_energy_and_motion": "H 100%; stretches Sr–H"}, {"frequency_cm-1": 768, "symmetry": "E′", "allowed_in": "Raman and infrared", "gruneisen_parameter": 1.16, "slope_cm-1_per_GPa": 22.9, "kinetic_energy_and_motion": "H 99%; stretches Sr–H"}, {"frequency_cm-1": 790, "symmetry": "A′", "allowed_in": "Raman", "gruneisen_parameter": 1.04, "slope_cm-1_per_GPa": 21.2, "kinetic_energy_and_motion": "H 100%; stretches Sr–H"}, {"frequency_cm-1": 815, "symmetry": "E′", "allowed_in": "Raman and infrared", "gruneisen_parameter": 0.99, "slope_cm-1_per_GPa": 20.6, "kinetic_energy_and_motion": "H 100%; stretches Sr–H"}, {"frequency_cm-1": 839, "symmetry": "E″", "allowed_in": "Raman", "gruneisen_parameter": 1.11, "slope_cm-1_per_GPa": 23.8, "kinetic_energy_and_motion": "H 100%; stretches Sr–H"}, {"frequency_cm-1": 846, "symmetry": "A′", "allowed_in": "Raman", "gruneisen_parameter": 0.9, "slope_cm-1_per_GPa": 19.6, "kinetic_energy_and_motion": "H 100%; stretches Sr–H"}, {"frequency_cm-1": 847, "symmetry": "A″", "allowed_in": "infrared", "gruneisen_parameter": 1.09, "slope_cm-1_per_GPa": 23.7, "kinetic_energy_and_motion": "H 100%; stretches Sr–H"}, {"frequency_cm-1": 848, "symmetry": "E′", "allowed_in": "Raman and infrared", "gruneisen_parameter": 0.96, "slope_cm-1_per_GPa": 21.0, "kinetic_energy_and_motion": "H 100%; stretches Sr–H"}, {"frequency_cm-1": 900, "symmetry": "A″", "allowed_in": "infrared", "gruneisen_parameter": 0.8, "slope_cm-1_per_GPa": 18.5, "kinetic_energy_and_motion": "H 100%; stretches Sr–H"}, {"frequency_cm-1": 904, "symmetry": "A′", "allowed_in": "Raman", "gruneisen_parameter": 0.95, "slope_cm-1_per_GPa": 22.1, "kinetic_energy_and_motion": "H 100%; stretches Sr–H"}, {"frequency_cm-1": 909, "symmetry": "E″", "allowed_in": "Raman", "gruneisen_parameter": 0.82, "slope_cm-1_per_GPa": 19.2, "kinetic_energy_and_motion": "H 100%; stretches Sr–H"}, {"frequency_cm-1": 914, "symmetry": "E′", "allowed_in": "Raman and infrared", "gruneisen_parameter": 0.85, "slope_cm-1_per_GPa": 20.0, "kinetic_energy_and_motion": "H 100%; stretches Sr–H"}, {"frequency_cm-1": 949, "symmetry": "E′", "allowed_in": "Raman and infrared", "gruneisen_parameter": 0.9, "slope_cm-1_per_GPa": 22.0, "kinetic_energy_and_motion": "H 99%; stretches Sr–H"}, {"frequency_cm-1": 1008, "symmetry": "A′", "allowed_in": "Raman", "gruneisen_parameter": 0.69, "slope_cm-1_per_GPa": 17.8, "kinetic_energy_and_motion": "H 100%; stretches Sr–H"}, {"frequency_cm-1": 1024, "symmetry": "E′", "allowed_in": "Raman and infrared", "gruneisen_parameter": 0.88, "slope_cm-1_per_GPa": 23.0, "kinetic_energy_and_motion": "H 100%; stretches Sr–H"}, {"frequency_cm-1": 1068, "symmetry": "A′", "allowed_in": "Raman", "gruneisen_parameter": 0.88, "slope_cm-1_per_GPa": 24.1, "kinetic_energy_and_motion": "H 100%; stretches Sr–H"}], "bulk_modulus_GPa": 39, "percent_change_of_axes_for_1_percent_of_volume": {"a": 0.35, "c": 0.29}}, "ground_state": {"method": "r²SCAN", "program": "dft", "energy_above_hull_meV_per_atom": 0, "magnetic_order": "none"}, "notes_on_the_results": {"notes": ["A separate calculation of its harmonic spectrum, by frozen waves, found no imaginary mode at its own wavevectors."]}, "run_times": {"this_property": ["r²SCAN relaxation in a fixed cell, 5 runs (21 atoms, 144 k-points): from 7 s (1 step) to 14 s (3 steps) on 16 vCPUs (AMD EPYC), summing to 55 s.", "r²SCAN DFPT Γ-point phonons with their ground state, 3 runs (21 atoms, 54 k-points): 19 to 84 s each on 16 vCPUs, summing to 2.4 min.", "Together these used 52 vCPU-minutes."]}}